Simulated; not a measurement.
{"formula": "CsMgCo2Br8", "space_group": "P-1", "property": "electric field gradients and quadrupole couplings", "method": {"name": "r²SCAN+U+rVV10 (U = 2.3 eV on Co)", "program": "dft", "known_error": "In our tests on 74 crystals, none a known magnet or with a U, 83 quadrupole couplings lay typically 10% from the measured ones, but small ones can be far off, and in four salts with nearly degenerate d orbitals Fe's Mössbauer splittings were mostly 1.6 to 3 times too large."}, "notes": ["The gradients are for atoms at rest. Vzz is the tensor's principal value of largest size. A coupling is the size of eQVzz/h, for the isotope's tabulated quadrupole moment Q (Stone, IAEA, INDC(NDS)-0833, 2021). A site's number counts its element's sites in the structure's order.", "The gradients are those of the magnetic state, whose order, uneven filling of the orbitals or slight distortion can give a site a gradient or an asymmetry that the structure's symmetry forbids. Where it makes a site's atoms differ, the largest is given. An NQR line leaves out the hyperfine field of that order, which would split it.", "The remaining notes are on the crystal's structure and ground state.", "r²SCAN+U+rVV10 can choose the wrong magnetic order, or give one to a crystal that really has none."], "caution": "Some of these results are doubtful; see the notes after them.", "values": {"sites": {"Cs": {"Vzz_1e21_V_per_m2": -1.63, "asymmetry": 0.45, "isotope": "133Cs", "quadrupole_coupling_size_MHz": 0.135, "highest_NQR_line_MHz": 0.028}, "Mg": {"Vzz_1e21_V_per_m2": -0.07, "asymmetry": 0.56, "isotope": "25Mg", "quadrupole_coupling_size_MHz": 0.357, "highest_NQR_line_MHz": 0.102}, "Co": {"Vzz_1e21_V_per_m2": -2.12, "asymmetry": 0.53, "isotope": "59Co", "quadrupole_coupling_size_MHz": 21.6, "highest_NQR_line_MHz": 4.48}, "Br1": {"Vzz_1e21_V_per_m2": 17.8, "asymmetry": 0.44, "Vzz_axis": "at 16° to its shortest bond (to Co)", "isotope": "79Br", "quadrupole_coupling_size_MHz": 133, "highest_NQR_line_MHz": 68.7}, "Br2": {"Vzz_1e21_V_per_m2": 18.9, "asymmetry": 0.63, "Vzz_axis": "at 16° to its shortest bond (to Co)", "isotope": "79Br", "quadrupole_coupling_size_MHz": 141, "highest_NQR_line_MHz": 75.2}, "Br3": {"Vzz_1e21_V_per_m2": -14.6, "asymmetry": 0.58, "Vzz_axis": "at 90° to its shortest bond (to Co)", "isotope": "79Br", "quadrupole_coupling_size_MHz": 109, "highest_NQR_line_MHz": 57.6}, "Br4": {"Vzz_1e21_V_per_m2": 18.4, "asymmetry": 0.45, "Vzz_axis": "at 17° to its shortest bond (to Co)", "isotope": "79Br", "quadrupole_coupling_size_MHz": 138, "highest_NQR_line_MHz": 71.1}}}, "structure": {"cell": {"a": 6.609, "b": 6.632, "c": 10.073, "alpha": 71.04, "beta": 71.58, "gamma": 60.2}, "sites": [["Cs", "1a", 0, 0, 0], ["Mg", "1h", 0.5, 0.5, 0.5], ["Co", "2i", 0.2408, 0.251, 0.2599], ["Br", "2i", 0.1262, 0.4295, 0.6616], ["Br", "2i", 0.2222, 0.8776, 0.333], ["Br", "2i", 0.3128, 0.3435, 0.0063], ["Br", "2i", 0.4316, 0.7782, 0.6668]], "relaxed_in": "r²SCAN+U+rVV10 (U = 2.3 eV on Co)", "starting_structure": "a calculated one from the Alexandria database"}, "ground_state": {"method": "r²SCAN+U+rVV10", "program": "dft", "energy_above_hull_meV_per_atom": 97, "magnetic_order": "antiferromagnetic", "kind_of_order_is_decided_in_this_method": false}, "notes_on_the_results": {"notes": ["By Löwdin's projections, Br1's p orbital along the axis of Vzz holds 1.77 electrons, and the two across it 1.89 each on average; Br2's p orbital along the axis of Vzz holds 1.77 electrons, and the two across it 1.89 each on average; Br4's p orbital along the axis of Vzz holds 1.77 electrons, and the two across it 1.89 each on average. These counts move charge from anions to cations, so they compare only between sites with like neighbours, and to about 0.03 electron. In our tests an imbalance of under 0.2 electron followed the gradient poorly.", "At Cs, Mg and Co, a coarser mesh of k-points may change the gradient by up to a quarter, or by 0.04 × 10²¹ V/m² where it is small.", "The remaining notes are on the crystal's structure and ground state.", "The crystal's relaxation began in space group R-3 with 12 atoms in the primitive cell, and didn't keep that symmetry.", "The magnetic order is undecided, since the lowest states are too close to rank with confidence.", "The electrons with a U may settle in several states, and this is the lowest that a search found in this cell.", "The ground state's Fermi level lies about 0.1 eV below a gap of about 2.7 eV, with 2 holes between them for every 24 atoms.", "The crystal comes out as a metal with its U, which suits insulators: a U favours moments, and an order of charges or orbitals that would open a gap can be missed."]}, "run_times": {"this_property": ["r²SCAN+U+rVV10 single point with electric field gradients, 2 runs (24 atoms, spin-polarised): 3.4 min (128 k-points) and 8.9 min (288 k-points) on 16 vCPUs (Intel Xeon).", "r²SCAN+U+rVV10 single point (24 atoms, 128 k-points, spin-polarised): 5.1 min on 16 vCPUs (Intel Xeon).", "Together these used 4.6 vCPU-hours."]}}